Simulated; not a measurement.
{"property": "XPS core-level shifts at a defect", "host": "monoclinic ZrO₂", "formula": "ZrO2", "space_group": "P2_1/c", "defect": "C on a site of O next to a vacancy of O", "symbol": "C_O–v_O(-2)", "charge": -2, "series": ["Core-level shifts of C in monoclinic ZrO₂", "Core-level shifts of the host's atoms around a guest on a site of O next to a vacancy of O in monoclinic ZrO₂"], "method": "Every value is calculated by DFT, and not measured, in the plane-wave PAW program VASP 6.6.1. The cell has 144 sites, on a lattice from r²SCAN in our DFT code, with one mean-value k-point, a cutoff of 410 eV and the PAW files C, O and Zr_sv. The start is the lowest state of this charge in an earlier search of many sites, shapes and spins, in r²SCAN and HSE06. Its relaxation is in the meta-GGA r²SCAN, as a closed shell. That state's bonds, charges and core levels are used to choose at most three atoms, within 5.5 Å of the defect. On that structure, r²SCAN, the screened hybrid HSE06 and the GGA PBEsol give each one's binding energy as the difference of two total energies (ΔSCF), without and with a whole core hole. Its electron leaves the cell, the valence electrons relax, and the atoms and the other core electrons are held. The hole has no spin, and there is no spin–orbit coupling. Such an energy holds a constant of the PAW file, so only its shift is given, from a reference in the same supercell. Our own code aligns each cell with the perfect one by its far atoms' core levels, and takes out the potential of a charged defect's images, as Kumagai and Oba's point charges (Phys. Rev. B 89, 195205) in the crystal's calculated static permittivity. Bader charges are from critic2, with the smooth valence density summed in the whole density's basins, so they can differ from all-electron ones. The warm-ups start from neutral atoms' density, which in a charged cell draws a harmless warning from VASP's mixer (BRMIX).", "definitions": "A positive shift is to a higher binding energy. It's that between two peaks of one sample, with one Fermi level, in the limit of few defects. A defect that moves the Fermi level also moves all the peaks together, which isn't counted. A charged defect's own potential is counted, with no screening by free carriers or by a nearby defect of the other sign. The initial-state part is from the Kohn–Sham core level in the ground state, and the screening part is the rest, which is negative where the electrons screen the hole better than at the reference. The final state is the one that an SCF with a closed shell reached, and there are no satellites, widths or intensities. Few atoms lie beside a dilute defect, so a shift doesn't show that its peak could be seen. A small v is a vacancy.", "lab_check": "This method missed its lab check, whose mark was a mean miss of 25%. On 36 shifts of a host's atom with one or two known bonds changed, r²SCAN's mean miss was 0.63 eV, or 56% of the measured shifts' mean size (59% in HSE06 and 52% in PBEsol). Of the 34 that were measured at 0.3 eV or more, it gave 33 the right sign and 1 almost no shift, but it gave the smaller shift of Si–H in silicon the wrong sign. All are lines of O, C, Si, Ge or As, so no metal's line was checked, and none was measured at a lone defect in a bulk crystal. They are of the same bond at a surface, at an interface or in a film, where its strain, screening and charge differ. Our shift was too large in 13 of the 14 where our defect was charged (mostly O–H), and too small in 15 of the 22 where it was neutral. On 6 shifts between two forms of a guest, mostly in heavily doped or implanted samples, r²SCAN's mean miss was 2.55 eV (89%), with every sign right. Most of that miss is from two shifts in SiO₂ between forms of opposite charge, which it made about 2.5 times too large.", "known_error": "In our tests in r²SCAN, a cell about twice as large moved 35 shifts at 16 charged defects by a mean 0.02 eV (1.5% of their mean size) and at most 0.08, and 12 shifts at 6 neutral ones by a mean 0.04 eV (6%) and at most 0.15, at a deep defect in silicon. A cutoff of 600 eV with harder PAW files for the light elements moved 20 shifts by a mean 0.01 eV (0.7%). Like atoms' core levels in the perfect cells differ by up to 0.04 eV, and mostly by under 0.01, so a shift of under 0.1 eV means little. Searching 61 defects again, with three times the random moves, found a lower state at 7 of their 183 stable charges (4%).", "lines": [{"line": "C 1s", "atom": "C1", "which": "the defect's own C", "neighbours_in_r²SCAN": "4 Zr at 2.11 to 2.18 Å and 2 O at 2.64 to 2.73 Å", "Bader_charge_in_r²SCAN_e": -1.84, "against": "the line of C_i(+4) in the same crystal", "note": "With the hole in the reference the lowest empty level lies only 0.03 eV in r²SCAN and 0.03 eV in PBEsol above the highest filled one, at this k-point. So some charge may have fallen towards that hole, or another final state may lie close by, and this shift is less sure.", "shift_eV": {"r²SCAN": -11.93, "HSE06": -12.41, "PBEsol": -11.0}, "agreement_between_methods": "The three methods agree on the sign. They span 1.41 eV, or 12% of their mean size.", "parts_in_r²SCAN_eV": {"initial_state": -10.24, "screening": -1.69}, "alignment_and_images_included_in_r²SCAN_eV": -1.05, "reference_sites_in_r²SCAN": [{"neighbours": "3 O at 1.28 to 1.29 Å and 3 Zr at 2.48 to 2.87 Å", "Bader_charge_e": 2.27}]}, {"line": "Zr 3d", "atom": "Zr3", "which": "the Zr whose bonds the defect changes most, or one of several such, which is on or near a site of its own, 2.1 Å from the nearest part of the defect", "neighbours_in_r²SCAN": "5 O at 2.09 to 2.26 Å and 1 C at 2.14 Å", "Bader_charge_in_r²SCAN_e": 2.29, "against": "the line of Zr in the perfect crystal", "shift_eV": {"r²SCAN": -2.12, "HSE06": -2.26, "PBEsol": -1.93}, "agreement_between_methods": "The three methods agree on the sign. They span 0.33 eV, or 16% of their mean size.", "parts_in_r²SCAN_eV": {"initial_state": -1.38, "screening": -0.74}, "alignment_and_images_included_in_r²SCAN_eV": -0.34, "reference_sites_in_r²SCAN": [{"neighbours": "7 O at 2.05 to 2.27 Å", "Bader_charge_e": 2.66}]}, {"line": "O 1s", "atom": "O11", "which": "of the O at and around the defect, the one with the largest initial-state shift, which is on or near a site of its own, 2.6 Å from the nearest part of the defect", "neighbours_in_r²SCAN": "3 Zr at 2.00 to 2.18 Å", "Bader_charge_in_r²SCAN_e": -1.29, "against": "the line of O on the same kind of site in the perfect crystal", "shift_eV": {"r²SCAN": -0.68, "HSE06": -0.72, "PBEsol": -0.63}, "shift_from_the_mean_line_of_all_its_sites_eV": {"r²SCAN": -0.9, "HSE06": -0.97, "PBEsol": -0.85}, "agreement_between_methods": "The three methods agree on the sign. They span 0.09 eV, or 13% of their mean size.", "parts_in_r²SCAN_eV": {"initial_state": -0.58, "screening": -0.1}, "alignment_and_images_included_in_r²SCAN_eV": -0.33, "reference_sites_in_r²SCAN": [{"share": 0.5, "neighbours": "4 Zr at 2.15 to 2.27 Å", "Bader_charge_e": -1.36, "shift_from_the_mean_eV": 0.22}, {"is_this_atom's": true, "share": 0.5, "neighbours": "3 Zr at 2.05 to 2.16 Å", "Bader_charge_e": -1.3, "shift_from_the_mean_eV": -0.22}]}], "structure_in_r²SCAN": {"shape": "One C lies on a 4-fold site of O, with 4 Zr at 2.11 to 2.18 Å and 2 O at 2.64 to 2.73 Å. A 4-fold site of O is empty, 2.50 Å from the C. The empty site of O is of kind 1 of 2, which has 4 Zr at 2.15 to 2.27 Å in the perfect crystal. The site of O that holds C is of kind 1 of 2, which has 4 Zr at 2.15 to 2.27 Å in the perfect crystal.", "largest_force_eV_per_Å": 0.03, "triplet_above_the_closed_shell_at_this_structure_and_k_point_eV": 1.21, "nearest_and_most_shifted_atoms": {"columns": "atom, x, y and z (Å from the defect's middle), Bader charge (e), and initial-state shift (eV; C 1s, O 1s and Zr 3d) from its own site in the perfect crystal, or for one of the defect's own atoms from its reference", "rows": ["C1 0.233 -1.225 0.085 -1.84 -10.24", "Zr2 0.906 0.150 1.531 +2.32 -1.56", "Zr3 -0.860 -0.286 -1.494 +2.29 -1.38", "Zr4 -1.280 -2.370 1.082 +2.49 -1.04", "Zr5 1.330 2.316 -1.072 +2.03 -0.79", "Zr6 1.283 -2.771 -1.036 +2.52 -0.87", "Zr7 -1.322 2.784 1.146 +2.45 -0.50", "O8 2.108 1.672 0.806 -1.33 -0.33", "O9 -0.664 1.302 2.498 -1.38 -0.28", "O10 0.210 1.307 -2.681 -1.38 -0.17", "O11 -2.216 -1.711 -0.776 -1.29 -0.58", "O12 0.244 3.895 0.151 -1.38 -0.24", "O13 0.701 -1.387 -2.596 -1.36 -0.37", "O14 -0.206 -1.378 2.836 -1.35 -0.39", "O15 -0.239 -4.040 -0.076 -1.36 -0.38", "O16 -2.631 0.874 -1.802 -1.31 -0.43", "O17 2.532 -4.403 -1.806 -1.31 -0.51"]}, "references": {"C_i(+4)": "One C lies between the sites, with 3 O at 1.28 to 1.29 Å and 3 Zr at 2.48 to 2.87 Å."}, "primitive_cell_Å": ["5.1534 0.0000 -0.0098", "0.0000 5.2249 0.0000", "-0.8617 0.0000 5.2606"], "supercell_matrix": [[-1, -2, -1], [1, -2, 1], [-2, 1, 1]], "nearest_image_Å": 12.5}, "run_times": ["r²SCAN relaxation in VASP, with core levels and a triplet's single point, 2 runs (143 to 145 atoms): 765 to 816 s each on 16 vCPUs (AMD EPYC, Intel Xeon).", "r²SCAN relaxation of the perfect cell in VASP, with core levels and Bader charges (144 atoms): 405 s on 16 vCPUs (AMD EPYC).", "r²SCAN single point in VASP, and its Bader charges in critic2, 3 runs (143 to 145 atoms): 173 to 344 s each on 16 vCPUs (AMD EPYC).", "r²SCAN single points without a core hole and with each, in VASP, from a semilocal warm-up, 4 runs (143 to 145 atoms): 577 to 893 s each on 16 vCPUs (AMD EPYC, Intel Xeon).", "HSE06 single point without a core hole, in VASP, from a semilocal warm-up, 3 runs (143 to 145 atoms): 928 to 1,571 s each on 16 vCPUs (AMD EPYC, Intel Xeon).", "HSE06 single point with a core hole, in VASP, from a semilocal warm-up, 7 runs (143 to 145 atoms): 774 to 1,860 s each on 16 vCPUs (AMD EPYC, Intel Xeon).", "PBEsol single points without a core hole and with each, in VASP, from a semilocal warm-up, 4 runs (143 to 145 atoms): 239 to 549 s each on 16 vCPUs (AMD EPYC).", "PBEsol single point without a core hole, in VASP, from a semilocal warm-up (144 atoms): 140 s on 16 vCPUs (AMD EPYC)."]}